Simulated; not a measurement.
{"formula": "YCoGe3", "space_group": "I4mm", "property": "relaxed structure and formation energy", "method": {"name": "r²SCAN", "program": "dft", "known_error": "On alloys and other crystals with few anions or none in our tests, it missed measured formation enthalpies by 0.05 eV per atom and volumes by 1.5% on average. Its competing phases and elements may have used any of our builds. Put on one zero, their energies agreed within 0.13 meV per atom in nine of ten, but about one magnetic run in fifty ended in another state."}, "notes": ["A learned potential took the relaxation's first steps, and DFT finished it. No distortion of lower symmetry was looked for, except any that an order of spins or orbitals brings, so the crystal may be unstable against one.", "The hull is built from a list of measured and predicted phases of these elements, in the same method. Most of those were relaxed by a learned potential and then loosely by DFT, which in a few left the potential's cell as it was.", "In our tests the cohesive energies of 22 transition metals missed by 0.4 eV per atom on average, and a compound carries its elements' errors in proportion.", "The states at the Fermi level are averaged over about 0.1 eV.", "A label such as Ge1 counts that element's sites, in the structure's order.", "The formation energy is relative to hcp Y (ferromagnetic in r²SCAN, unlike the real metal; the moments lower that metal by about 40 meV per Y atom), ferromagnetic fcc Co (lower in r²SCAN than its usual form) and diamond Ge.", "r²SCAN puts the magnetic metals Cr, Fe and Co too low in energy beside many of their compounds, so one that has been made can seem unstable, most of all where that element is among its competing phases. In our tests, the formation energies of CoSb, Co₂P, Zr₂Co, HfCo₂, FeGe, FeSi and Cr₃Si lay about 0.1 to 0.2 eV per atom above measured ones, but those of Pt's alloys with Cr or Fe (CrPt₃, FePt, FePt₃ and Fe₃Pt) lay about as far below."], "structure": {"cell": {"a": 4.236, "c": 9.738}, "sites": [["Y", "2a", 0, 0, 0], ["Co", "2a", 0, 0, 0.332], ["Ge", "2a", 0, 0, 0.5615], ["Ge", "4b", 0, 0.5, 0.238]], "relaxed_in": "r²SCAN", "before_relaxation": {"source": "a calculated one from the Alexandria database", "space_group": "I4mm", "cell": {"a": 4.263, "c": 9.852}, "sites": [["Y", "2a", 0, 0, 0], ["Co", "2a", 0, 0, 0.3331], ["Ge", "2a", 0, 0, 0.5621], ["Ge", "4b", 0, 0.5, 0.2395]]}}, "values": {"formation_energy_eV_per_atom": -0.471, "energy_above_hull_meV_per_atom": 31, "cohesive_energy_eV_per_atom": 4.57, "band_gap_eV": 0.0, "states_at_fermi_level_per_eV_per_atom": 0.3, "unenhanced_sommerfeld_coefficient_mJ_per_K2_per_mol_of_atoms": 0.71, "density_g_per_cm3": 6.95, "volume_Å3_per_atom": 17.47, "magnetic_order": "none", "dimensions_of_bonding": 3, "is_polar": true, "nearest_neighbours_Å": {"Co–Ge": 2.23, "Y–Ge": 3.05}, "neighbours": {"Y": "12 Ge (4 at 3.05, 4 at 3.14 and 4 at 3.32 Å) and 5 Co (1 at 3.23 and 4 at 3.41 Å)", "Co": "5 Ge (1 at 2.23 and 4 at 2.31 Å) and 5 Y (1 at 3.23 and 4 at 3.41 Å)", "Ge1": "1 Co at 2.23 Å, 4 Ge at 2.73 Å and 4 Y at 3.05 Å", "Ge2": "2 Co at 2.31 Å (133° apart), 6 Ge (2 at 2.73 and 4 at 3.00 Å) and 4 Y (2 at 3.14 and 2 at 3.32 Å)"}, "lowest_mixture_of_other_formulas": [{"formula": "Y2Co3Ge5", "space_group": "C2/c", "share_of_atoms": 0.571, "formation_energy_eV_per_atom": -0.53, "structure_is_from": "the Materials Project"}, {"formula": "Y3CoGe6", "space_group": "Cmcm", "share_of_atoms": 0.286, "formation_energy_eV_per_atom": -0.683, "structure_is_from": "our own calculations"}, {"formula": "Ge", "share_of_atoms": 0.143}], "energy_above_that_mixture_meV_per_atom": 27}, "notes_on_the_results": {"notes": ["The crystal lies 31 meV per atom above another structure of this formula, one built by analogy with a form of YNiGe₃, in space group Cmmm. That structure has a formation energy of −0.502 eV per atom and 17.9 Å³ per atom, and is listed with 10 atoms in its primitive cell. On its own mesh of k-points, that structure's gap is zero in r²SCAN.", "The relaxed crystal is itself among the listed phases, one built by analogy with a form of CeCoGe₃.", "No lower state came from starting with parallel or opposed spins."]}, "run_times": {"relaxation_and_ground_state": ["The learned potential PET-OMat, first guess at the structure, which DFT may not use (5 atoms): 9 s on 4 vCPUs (Intel Xeon).", "r²SCAN single point, 11 runs: from 8 s (5 atoms, 432 k-points, light settings) to 54 s (10 atoms, 216 k-points, spin-polarised, light settings) on 4 vCPUs, summing to 3.3 min.", "r²SCAN single point (10 atoms, 256 k-points, spin-polarised, light settings): 27 s on 16 vCPUs (Intel Xeon).", "r²SCAN relaxation (5 atoms, 432 k-points, 5 steps): 21 s on 4 vCPUs (Intel Xeon).", "r²SCAN single point with band energies (5 atoms, 512 k-points, bands at 210 k-points): 17 s on 4 vCPUs (Intel Xeon).", "Together these used 23 vCPU-minutes."]}}